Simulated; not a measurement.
{"formula": "In2GeSe", "space_group": "I-42d", "property": "doping limits", "method": {"name": "r²SCAN+rVV10 supercells of the charged native defects, at one k-point, corrected for their size, and set against HSE06's band edges", "program": "VASP 6.6.1, with our DFT code for the band edges and the permittivity, and pydefect 0.10.1 for the correction", "known_error": "Where two crystals' limits differed by 0.75 eV or more, the one with the lower value had reached the higher measured carrier density in 26 of 26 p-type pairs, mostly against three oxides, and 36 of 47 n-type ones, and in wide gaps the limits can be too hopeful by 0.7 eV or more."}, "notes": ["A limit is the Fermi level at which the first of these native defects costs nothing, and says nothing of whether a dopant dissolves or is shallow."], "caution": "The crystal's structure or ground state is in some doubt; see the notes after the results.", "values": {"host_band_gap_eV": 0.49, "p_type_limit_above_valence_band_eV": 0.38, "n_type_limit_below_conduction_band_eV": -0.69, "growth_for_these_limits": "the only one that competing phases leave"}, "structure": {"cell": {"a": 6.122, "c": 12.458}, "sites": [["In", "8d", 0.2283, 0.25, 0.125], ["Ge", "4a", 0, 0, 0], ["Se", "4b", 0, 0, 0.5]], "relaxed_in": "r²SCAN+rVV10", "starting_structure": "a calculated one from the Alexandria database"}, "ground_state": {"method": "r²SCAN+rVV10", "program": "our DFT code", "energy_above_hull_meV_per_atom": 15, "magnetic_order": "none"}, "notes_on_the_results": {"notes": ["The limits are from vacancies of In, Ge and Se; interstitial In, Ge and Se; the antisites Se on Ge, Se on In, Ge on In, In on Se, Ge on Se and In on Ge. Net charges are in brackets, with any spin. With its electrons paired, each is taken at its usual charges, or, if it has none, at growing charges of both signs, up to one that is too great for it, and beyond 4 only as far as its ions' full charges lead. Unpaired electrons are tried where one of those states has a level for them. A listed state needn't be the defect's stable one anywhere in the gap, and at a high charge may include carriers that the host traps beside it. The supercell has 48 atoms, and its images lie 11.5 Å apart. There, at one mean-value k-point, away from Γ, VASP relaxed 78 defect structures with PBEsol, and then, with r²SCAN+rVV10, each defect's best at each charge that it held. A relaxation stops, often at its first step in the second functional, once it is predicted to gain under 4 meV more in the first or 8 meV in the second, and that gain is counted. One that runs out of steps may have up to 50 meV left. The size correction (after Kumagai and Oba) uses a static permittivity of 15.5 to 17.1 by axis, from our DFT code's perturbation theory with r²SCAN. That functional gives this crystal a direct gap of only 0.24 eV, so the permittivity is a rough one, from a coarse k-mesh that avoids the points of high symmetry.", "Aligned by the mean electrostatic potential, HSE06's valence-band top lies 0.12 eV below r²SCAN+rVV10's, and its conduction-band bottom 0.15 eV above r²SCAN+rVV10's, whose gap is 0.21 eV with the supercell's settings. The chemical potentials are bounded by the crystal's competing phases, calculated in our DFT code with r²SCAN+rVV10 at 0 K. Any lower form of its own formula is ignored. These energies put the crystal 15 meV per atom above its competing phases of other formulas, which is within the functional's error, so it is taken as level with them, which narrows the chemical potentials' range or fixes them.", "p-type limit: 0.38 eV, counted from the valence-band top into the gap. With the Fermi level there, Se on Ge (2+) costs nothing. This is with chemical potentials, counted from the elements at 0 K, of 0.00 eV for In, 0.00 eV for Ge and −1.31 eV for Se, in equilibrium with elemental Ge, elemental In and solid InSe from the Materials Project.", "In that growth, with the Fermi level at the valence-band top, the formation energies, in the order in which the donors would pin it, are −0.76 eV for Se on Ge (2+), 0.61 eV for interstitial In (3+), 1.05 eV for In on Se (3+), 0.39 eV for Ge on In (+), 0.87 eV for interstitial In (2+, spin 1/2), 0.88 eV for In on Se (2+, spin 1/2), 1.02 eV for the Ge vacancy (2+), 2.07 eV for interstitial Ge (4+), 1.04 eV for interstitial Ge (2+), 1.08 eV for the Se vacancy (2+), 0.88 eV for In on Se (+), 1.14 eV for interstitial In (+), 2.69 eV for Se on In (2+, spin 1/2), 1.38 eV for the Ge vacancy (+, spin 1/2), 1.72 eV for the Se vacancy (+, spin 1/2), 1.82 eV for interstitial Ge (+, spin 1/2) and 2.44 eV for Se on In (+). Where a defect costs more at a greater charge, by these energies it never takes that charge with the Fermi level in the gap. Se on Ge (2+) has 4 In at 2.75 Å, where Ge had 4 In at 2.59 Å.", "n-type limit: −0.69 eV, counted from the conduction-band bottom into the gap, and so inside the band. Only with the Fermi level there would Ge on Se (2−) cost nothing. This is in the same growth.", "In that growth, with the Fermi level at the conduction-band bottom, the formation energies, in the order in which the acceptors would pin it, are 1.37 eV for Ge on Se (2−), 3.99 eV for the Ge vacancy (4−), 3.05 eV for the In vacancy (3−), 3.13 eV for the Ge vacancy (3−, spin 1/2), 2.11 eV for the Se vacancy (2−), 2.23 eV for the Ge vacancy (2−), 3.42 eV for the Se vacancy (3−, spin 1/2), 3.54 eV for In on Se (3−), 2.50 eV for In on Se (2−, spin 1/2), 1.27 eV for In on Ge (−), 2.56 eV for the In vacancy (2−, spin 1/2), 1.29 eV for Ge on Se (−, spin 1/2), 1.75 eV for In on Se (−), 3.72 eV for interstitial Ge (2−), 3.73 eV for interstitial Se (2−), 1.88 eV for the Ge vacancy (−, spin 1/2), 2.11 eV for the Se vacancy (−, spin 1/2), 3.23 eV for interstitial Se (−, spin 1/2) and 3.25 eV for interstitial Ge (−, spin 1/2). Where a defect costs more at a greater charge, by these energies it never takes that charge with the Fermi level in the gap. For a lower form of interstitial Ge (2−) and interstitial Ge (4−) there is only a rough estimate from PBEsol, by which each would pin the Fermi level later. Ge on Se (2−) has 4 In at 2.58 Å, where Se had 4 In at 2.74 Å.", "The Ge vacancy (4+), the Ge vacancy (3+), interstitial Ge (3+), Se on In (3+), In on Se (5+) and In on Se (4+) are left out, since each doesn't hold that charge here, and takes electrons from the valence band or from distant atoms. Whether a defect holds a charge was tested only in PBEsol or r²SCAN, so a state that is left out might be held with the Fermi level between r²SCAN's band edge and HSE06's. A hole or an electron in a wide orbital that is made of a band's own states is taken to move with that band's edge from r²SCAN to HSE06. The formation energies above include that change, which is 0.12 eV for the Se vacancy (+, spin 1/2), 0.25 eV for interstitial Ge (4+), 0.12 eV for Se on In (2+, spin 1/2), 0.25 eV for In on Se (3+), 0.12 eV for In on Se (2+, spin 1/2), 0.12 eV for the Se vacancy (−, spin 1/2), 0.15 eV for the Se vacancy (3−, spin 1/2) and 0.12 eV for Ge on Se (−, spin 1/2).", "The remaining notes are on the crystal's structure and ground state.", "In r²SCAN+rVV10, a gap as narrow as this crystal's is often half the real one, or less."]}, "run_times": {"this_property": ["Our DFT code, r²SCAN single point, 2 runs (8 atoms): 6 s (36 k-points) and 12 s (200 k-points) on 4 vCPUs (AMD EPYC).", "Our DFT code, r²SCAN single point with band energies, 4 runs (8 atoms): from 7 s (75 k-points, bands at 4 k-points) to 19 s (5×5×5 k-mesh, bands at 70 k-points) on 4 vCPUs, summing to 47 s.", "Our DFT code, HSE06 single point with band energies, 2 runs (8 atoms, 75 k-points): 56 s (bands at 1 k-point) and 68 s (bands at 3 k-points) on 16 vCPUs (AMD EPYC).", "Our DFT code, r²SCAN DFPT permittivity and Born charges with their ground state (8 atoms, 32 k-points): 7.5 min on 4 vCPUs (Intel Xeon 6975P-C).", "Our DFT code, r²SCAN DFPT Γ-point phonons with their ground state (8 atoms, 32 k-points): 12 min on 4 vCPUs (Intel Xeon 6975P-C).", "pydefect, finite-size charge corrections, 115 runs: 2 to 4 s each on 4 vCPUs (AMD EPYC), summing to 5.2 min.", "Its runs, timed or not, include those on the perfect crystal, and any on an element, but not those behind its hull of competing phases."]}}